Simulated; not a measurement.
{"formula": "ZnSnP2", "space_group": "I-42d", "property": "the elastic constants, and the bulk, shear and Young's moduli", "method": {"name": "small strains, starting from the crystal as relaxed in PBE+D3", "program": "our DFT code", "run_in": "PBE+D3", "as_run": ["Our DFT code strained the relaxed crystal, in PBE+D3."], "in_general": "The cell is strained slightly along each independent direction, its atoms are relaxed, and the elastic constants are read from the stresses, in the ground state's own method and magnetic order. The moduli are Hill's means for a dense polycrystal at 0 K. They say how a perfect crystal gives at first, and nothing of when it yields or breaks. Our DFT code, VASP or ABINIT gives the forces and stresses, and our own scripts fit the constants to them. Outside our DFT code they also relax the atoms, and they correct VASP's stress for its cutoff."}, "notes": ["Our DFT code strained the relaxed crystal, in PBE+D3."], "values": {"bulk_modulus_in_GPa": 72, "shear_modulus_in_GPa": 40, "Young's_modulus_in_GPa": 101}, "structure": {"cell": {"a": 5.63, "c": 11.293}, "sites": [["Zn", "4a", 0, 0, 0], ["Sn", "4b", 0, 0, 0.5], ["P", "8d", 0.2262, 0.25, 0.125]], "relaxed_in": "PBE+D3", "starting_structure": "a calculated one from the Materials Project"}, "notes_on_the_results": {"notes": ["Elastic constants in GPa (atoms relaxed under strains of about 1%, x along a and y in the plane of a and b): C₁₁ = 106, C₁₂ = 54.5, C₁₃ = 54.5, C₃₃ = 108, C₄₄ = 53.1, C₆₆ = 53.0.", "A polycrystal, by Hill's mean: bulk modulus 71.9 GPa, shear modulus 40.0 GPa, Young's modulus 101 GPa, Poisson's ratio 0.27."]}, "run_times": {"this_calculation": ["Our DFT code, PBE+D3 relaxation in a fixed cell for the elastic constants, 2 runs (8 atoms, 288 k-points): 19 s (4 steps) and 24 s (5 steps) on 16 vCPUs (AMD EPYC).", "Our DFT code, PBE+D3 relaxation in a fixed cell for the elastic constants, 2 runs (8 atoms, 288 k-points, 5 steps): 42 to 93 s each on 4 vCPUs.", "Together these used 20 vCPU-minutes."]}}